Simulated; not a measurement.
{"formula": "K3USe4", "space_group": "P2/c", "property": "effective masses", "method": {"name": "r²SCAN+rVV10 without spin–orbit coupling or phonons, as the bare bands' conductivity masses, averaged over each edge's carriers at 300 K", "program": "The DFT code and BoltzTraP2 26.3.1"}, "notes": ["A carrier's mass is the harmonic mean over directions.", "The distance to the next band is the least at one k-point, among the states within 0.1 eV of the edge.", "The moments are held in their order, which a real crystal may have lost at 300 K. Another order, even of nearly the same energy, can halve or double a heavy mass.", "Values are capped at 50 mₑ. A heavier mass is only rough, and the interpolation's noise can make it far too light.", "In reality an actinide's 5f bands are much changed by spin–orbit coupling and by correlation, which are left out, so the figures for any edge that is made of them are only a rough guide.", "The remaining notes are on the crystal's structure and ground state.", "A partly filled 5f shell has several states in r²SCAN, and a calculation can end in one that is up to 0.1 eV per atom above the lowest, with another gap and another ranking of the magnetic orders.", "The ground state's moments on uranium are the spins alone, without the orbital moments that spin–orbit coupling brings. The real moments on uranium, and their order, may be quite different, or they may vanish.", "r²SCAN puts the filled 5f levels of uranium too high and the empty ones too low, so the real gap may be much wider than r²SCAN's.", "With spin–orbit coupling a gap in r²SCAN+rVV10 is usually too narrow, so it needn't be nearer the real one than the gap without.", "r²SCAN+rVV10 can choose the wrong magnetic order, or give one to a crystal that really has none."], "caution": "Some of these results are doubtful; see the notes after them.", "values": {"electron_mass_mₑ": "over 50", "electron_masses_by_direction_mₑ": {"along c": 20, "normal to the bc plane": "over 50", "along b": "over 50"}, "electron_density_of_states_mass_mₑ": 18, "effective_density_of_conduction_states_at_300_K_per_cm3": 1.9e+21, "distance_to_the_next_conduction_band_of_its_spin_eV": 0.0, "hole_mass_mₑ": "over 50", "hole_masses_by_direction_mₑ": {"along c": "over 50", "along b": "over 50", "normal to the bc plane": "over 50"}, "hole_density_of_states_mass_mₑ": 25, "effective_density_of_valence_states_at_300_K_per_cm3": 3.1e+21, "distance_to_the_next_valence_band_of_its_spin_eV": 0.0}, "structure": {"cell": {"a": 7.972, "b": 9.02, "c": 7.441, "beta": 109.64}, "sites": [["K", "2e", 0, 0.113, 0.25], ["K", "2e", 0, 0.6173, 0.25], ["K", "2f", 0.5, 0.8851, 0.25], ["U", "2f", 0.5, 0.3765, 0.25], ["Se", "4g", 0.2774, 0.1695, 0.0385], ["Se", "4g", 0.3028, 0.3984, 0.5001]], "relaxed_in": "r²SCAN+rVV10", "starting_structure": "a calculated one from the Alexandria database"}, "ground_state": {"method": "r²SCAN+rVV10", "program": "dft", "energy_above_hull_meV_per_atom": 0, "magnetic_order": "antiferromagnetic"}, "notes_on_the_results": {"notes": ["Electrons: 19.9 mₑ along c, 570 normal to the bc plane and 1400 along b, with a harmonic mean of 57. Their density-of-states mass, with all bands and valleys, is 17.7 mₑ. At the edge's own wavevector, the next band of its spin lies 0.01 eV higher. Among the states within 0.1 eV of the edge, that vertical distance falls to zero.", "Holes: 210 mₑ along c, 6600 along b and 8000 normal to the bc plane, with a harmonic mean of 600. Their density-of-states mass, with all bands and valleys, is 24.9 mₑ. Two bands of one spin meet at the edge, to within 5 meV.", "The gap of these bands, 1.26 eV, is well under HSE06's, 2.19, so their edges may be other states than the real ones, or have other shapes.", "The magnetic cell is twice as large as the crystal's primitive cell. That folds the bands, so the next band can be the same one, brought from another wavevector.", "The remaining notes are on the crystal's structure and ground state.", "The ground state's band edges weren't searched for again with spin–orbit coupling, so its gap with that may be too wide."], "on_the_method": {"known_error": "We have no test on magnets or on bands as narrow as its electrons' and holes', whose masses depend strongly on the functional, and whose real carriers often hop as small polarons."}}, "run_times": {"this_property": ["r²SCAN+rVV10 single point with band energies, 5 runs (32 atoms, 45 k-points, spin-polarised): from 52 s (bands at 1 k-point) to 11 min (bands at 320 k-points) on 16 vCPUs (Intel Xeon), summing to 23 min.", "BoltzTraP2, band interpolation and Boltzmann transport (32 atoms, 32 bands, 24 irreducible k-points): 4 s on 4 vCPUs (Intel Xeon).", "Together these used 6.0 vCPU-hours."]}}